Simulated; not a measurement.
{"formula": "YbFeO3", "space_group": "Pnma", "property": "the electronic and static permittivities, Born charges and optical vibrations at Γ", "method": {"name": "the dielectric response, starting from the crystal as relaxed in PBE0", "program": "our DFT code", "run_in": "PBE0", "as_run": ["Our DFT code calculated the response to a field and the vibrations at Γ by perturbation theory in PBE0, for the relaxed crystal, in its magnetic order and averaged over that order's domains. The force constants come from a coarser k-mesh than usual, on which soft polar vibrations come out too soft."], "by_quantity": ["birefringence: PBE0, of the electrons alone, at long wavelengths; in size", "refractive index: PBE0, of the electrons alone, at long wavelengths"], "in_general": "Perturbation theory gives the electronic permittivity and, except in most magnets, the Born charges. Where it can't take the ground state's functional, another stands in. Harmonic vibrations give the ions' part. Against measurements, r²SCAN's electronic permittivity was typically 5% off (HSE06's 2%), at worst 31% high or 66% low, and the top frequency 3%. Across 120 crystals, r²SCAN's static permittivity was typically 4% off below 20, and 21% above. Our DFT code gives the electrons' response and force constants. A repeat uses VASP. Our own scripts take slopes where runs give only forces or Berry phases, impose symmetry and sum rules, find the modes, and apply Gonze and Lee's formulas."}, "caution": "Some of these results are doubtful; see the notes after them.", "structure": {"cell": {"a": 5.549, "b": 7.587, "c": 5.228}, "sites": [["Yb", "4c", 0.0697, 0.25, 0.4782], ["Fe", "4a", 0, 0, 0], ["O", "4c", 0.4544, 0.25, 0.62], ["O", "8d", 0.1952, 0.562, 0.6923]], "relaxed_in": "PBE0", "starting_structure": "a measured one from the Crystallography Open Database"}, "values": {"electronic_permittivity": 5.0, "static_permittivity": 28.5, "refractive_index": 2.237, "birefringence": 0.041, "lowest_optical_vibration_at_Γ_in_cm⁻¹": 53, "highest_vibration_at_Γ_without_the_longitudinal_shift_in_cm⁻¹": 666, "highest_vibration_at_Γ_with_the_longitudinal_shift_in_cm⁻¹": 666}, "notes_on_the_results": {"notes": ["Our DFT code calculated the response to a field and the vibrations at Γ by perturbation theory in PBE0, for the relaxed crystal, in its magnetic order and averaged over that order's domains. The force constants come from a coarser k-mesh than usual, on which soft polar vibrations come out too soft.", "Electronic permittivity ε∞, with the ions held: 5.11 along a, 4.92 along b and 4.98 along c, with a mean of 5.00. Well below the gap and above the vibrations, the mean gives a refractive index of 2.237, and the birefringence is 0.041.", "Born charges in e, as means over directions: Yb +3.79, Fe +4.02, O1 −2.62 (principal values −3.21, −2.74 and −1.91), O2 −2.60 (principal values −3.32, −2.32 and −2.15).", "Static permittivity, with the ions free and the cell held: 22.9 along a, 38.6 along b and 24.0 along c, with a mean of 28.5. Of the 23.5 that the ions add to the mean, 7.09 comes from the vibration at 124 cm⁻¹ (kinetic energy 62% O, 26% Yb and 12% Fe), 3.05 from that at 314 cm⁻¹ (53% Fe and 46% O) and 2.38 from that at 252 cm⁻¹ (73% Fe and 25% O). The lowest vibration that adds 0.1 or more is at 111 cm⁻¹ (81% Yb and 16% Fe), and adds 0.11. The polar vibrations' mean frequency, weighted by what each adds and taken over inverse squares, is 183 cm⁻¹.", "Optical vibrations at Γ, without the longitudinal shift, run from 53 to 666 cm⁻¹, and number 57. The lowest one's kinetic energy is 77% Yb and 16% O, and the highest one's 100% O. With the field that a long polar wave brings, the highest frequency in any direction is 666 cm⁻¹."]}, "run_times": {"this_calculation": ["Our DFT code, PBE0 DFPT Γ-point phonons with their ground state, with its SCF unconverged (20 atoms, 24 k-points, spin-polarised): 54 s on 32 vCPUs (Intel Xeon).", "Our DFT code, PBE0 DFPT Γ-point phonons with their ground state (20 atoms, 24 k-points, spin-polarised): 4.1 h on 32 vCPUs (Intel Xeon).", "Our DFT code, PBE0 single point (20 atoms, 36 k-points, spin-polarised): 24 min on 16 vCPUs (AMD EPYC).", "Our DFT code, PBE0 DFPT permittivity and Born charges with their ground state (20 atoms, 36 k-points, spin-polarised): 57 min on 32 vCPUs (AMD EPYC).", "Together these used 169 vCPU-hours."]}}